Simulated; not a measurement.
{"material": "amorphous SiO₂/largely crystalline HfO₂ with an oxide layer of 75% Li and 25% Ta", "family": "dipole layers between amorphous silica and largely crystalline hafnia", "design": {"dopant": "Ta", "codopant": "Li", "share": 75}, "added_cations_1e14_per_cm2": {"Li": 5.44, "Ta": 1.81}, "method": "Learned potentials made this structure. NEP89 quenched the two films, and PET-MAD relaxed them, and then, with every mass set to 25 u, melted the middle of the stack at 5000 K, held it at 3200 K for 4.5 ps, cooled it to 1400 K in 9 ps and then to 100 K, and relaxed it. r²SCAN at 500 eV (PAW, Γ point, dipole correction) then relaxed it for up to 12 steps, towards 0.12 eV/Å. Atoms tagged 0 stayed where the potentials put them, and those tagged 2 moved as one body. The undoped stacks' and crystalline oxides' values were calculated beforehand in the DFT code, with the same PAW files. A threshold shift is the vacuum step of a blank, which is the same stack with a layer of HfO₂, less this stack's.", "check_against_measurements": "This method missed its check: for six elements, differences between mean shifts were 0.32 V off, where 0.25 was allowed and predicting no change gives 0.44. That supports a large change's direction, and not its size. The other quantities are unchecked. No measured shift was compared for Li.", "limits": "There is no silicon channel, gate metal or fixed charge, and the layer was put at the interface by hand. The potentials have no explicit long-range electrostatics. PET-MAD's energies favour large dipoles more than r²SCAN's do, so it probably exaggerates differences between layers. The slab's free faces can set its gap. The melt's height is fixed by an assumed volume for each oxide, which the added thickness mostly repeats.", "note": "This is one small glass. Its step scatters from glass to glass by 0.6 to 1.2 V, depending on the layer, so only the mean of many is a prediction. A state's shares are as the DFT code divides it among the atoms, and another division would give other shares.", "zero_of_the_shifts": "The blank only adds HfO₂ to HfO₂, which should shift nothing, yet its vacuum step lies 0.26 ± 0.05 V from that of the stack with no layer, for an unknown cause. So the zero of these shifts is unsure by about that much, and those from the blank were mostly more negative than the measured ones.", "threshold_shift_of_all_cells_V": {"mean": -0.899, "standard_error": 0.077, "cells": 127, "mean_from_the_stack_with_no_layer": -0.644}, "r2SCAN": {"vacuum_step_hafnia_less_silica_eV": -0.825, "slab_gap_eV": 3.63, "highest_filled_state_shares": {"O": 0.94, "Si": 0.04, "Hf": 0.0, "Ta": 0.0, "Li": 0.02}, "lowest_empty_state_shares": {"O": 0.39, "Si": 0.0, "Hf": 0.6, "Ta": 0.0, "Li": 0.0}, "threshold_shift_V": -0.57, "largest_force_left_eV_per_angstrom": 0.274, "dopants": {"Li": {"effective_coordination_number": 3.03, "oxygen_bond_angstrom": 1.943, "share_of_its_oxygens_on_Si": 0.59, "share_of_its_oxygens_on_Hf": 0.53}, "Ta": {"effective_coordination_number": 5.18, "oxygen_bond_angstrom": 1.939, "share_of_its_oxygens_on_Si": 0.18, "share_of_its_oxygens_on_Hf": 0.82}}, "Si_O_Si_bridges": 43, "oxygens_on_one_Si": 10, "O_O_bonds": 0}, "structure_from_the_learned_potentials": {"cell_angstrom": [10.5, 10.5, 28.0], "elements": "O O Si O Si O O O O O Si Si O O O O O O O Si O O Si O O O O O Si O O O O Si O Si O Si O O Si O O O Si O O O Si O Si Si Si Si Si O O O O O O O O O Si Si Si Si O Si O Si O O O Hf O O O O O O O Hf Hf O O O O O Hf Hf O O O O O O Hf Hf O O Hf O Hf O O Hf Hf O Hf Hf O O Hf O Hf O O Hf O O O O O O Hf O Hf O O Hf O O O Hf O Hf Hf O O Hf Hf O Ta Li Li O O O O Li O O Ta O Li O Li Li", "tags": "1110110010000111110001001100101010111010100110110100000000110000011111112122121211122221112122111121111112211221122212222121222211221112112221121111111111111111", "positions_angstrom": [[2.054, 4.001, 13.256], [10.195, 4.618, 9.536], [1.308, 0.694, 9.325], [2.556, 7.418, 8.702], [9.166, 1.733, 14.696], [6.838, 2.283, 13.132], [2.048, 0.667, 7.875], [3.734, 3.728, 5.941], [1.29, 9.642, 9.796], [0.396, 8.59, 7.657], [4.088, 7.032, 8.351], [5.14, 9.681, 6.822], [4.251, 5.845, 7.264], [8.148, 2.624, 15.543], [4.331, 0.05, 11.114], [8.169, 4.239, 12.191], [0.308, 7.286, 9.947], [0.65, 5.501, 11.887], [7.866, 5.01, 7.552], [4.957, 4.532, 6.626], [5.914, 10.472, 8.024], [8.285, 10.463, 9.138], [1.022, 4.642, 8.515], [4.654, 8.32, 7.561], [4.459, 2.547, 10.314], [6.372, 9.153, 10.304], [7.579, 8.41, 7.853], [7.849, 2.363, 8.291], [8.143, 2.622, 12.299], [9.134, 9.117, 5.78], [0.084, 1.625, 15.515], [1.551, 3.405, 7.603], [7.044, 4.36, 9.878], [1.189, 8.236, 9.005], [5.896, 9.596, 13.113], [10.266, 5.914, 10.569], [4.46, 8.031, 11.751], [7.139, 3.821, 8.371], [3.456, 5.623, 11.764], [9.204, 5.132, 5.409], [2.098, 5.59, 12.754], [6.347, 9.361, 5.747], [3.873, 10.435, 6.149], [2.22, 4.967, 9.458], [5.334, 9.391, 11.598], [7.524, 7.031, 5.666], [6.155, 5.948, 11.773], [10.359, 1.442, 9.165], [2.306, 0.413, 6.291], [2.111, 1.456, 10.488], [7.704, 5.474, 6.004], [7.001, 9.549, 8.847], [0.225, 5.644, 5.797], [2.143, 3.384, 6.061], [7.676, 8.526, 6.227], [5.615, 3.677, 7.842], [6.231, 4.824, 5.597], [2.024, 1.841, 5.558], [4.863, 6.527, 9.661], [8.363, 1.93, 10.862], [0.423, 7.21, 5.341], [0.58, 5.734, 7.39], [1.295, 9.807, 5.625], [1.266, 4.502, 5.232], [0.193, 8.676, 6.065], [4.712, 6.524, 11.29], [7.482, 5.262, 11.152], [8.758, 1.471, 9.372], [8.697, 6.288, 10.874], [3.281, 3.061, 13.832], [3.36, 1.846, 12.74], [3.621, 1.517, 11.174], [9.216, 6.789, 20.933], [2.866, 2.373, 15.233], [7.466, 9.542, 22.707], [5.719, 8.253, 22.327], [3.991, 0.142, 18.949], [2.22, 4.269, 20.744], [2.263, 5.351, 17.044], [3.97, 1.859, 22.766], [9.192, 5.338, 17.141], [4.187, 3.037, 18.36], [7.34, 8.352, 15.292], [9.222, 3.011, 22.331], [0.468, 0.425, 21.233], [5.724, 4.261, 20.747], [0.472, 1.859, 22.76], [4.106, 0.048, 15.173], [0.548, 0.083, 19.069], [7.257, 3.069, 18.309], [9.217, 8.254, 22.326], [9.072, 9.2, 18.684], [3.963, 9.544, 22.701], [7.467, 7.102, 22.754], [5.732, 5.78, 17.14], [2.128, 0.075, 16.989], [3.924, 5.517, 19.07], [0.23, 7.97, 18.746], [7.468, 5.67, 21.227], [6.415, 3.518, 14.708], [7.509, 0.065, 19.151], [0.751, 9.439, 14.526], [5.834, 9.47, 18.6], [1.929, 2.436, 17.66], [2.31, 9.305, 18.523], [3.965, 7.104, 22.753], [3.968, 4.299, 22.699], [2.423, 4.118, 18.636], [9.499, 9.236, 15.172], [0.463, 9.545, 22.698], [3.966, 5.672, 21.227], [7.635, 6.601, 16.362], [7.446, 5.458, 19.206], [7.472, 1.857, 22.768], [3.968, 0.425, 21.239], [0.47, 4.3, 22.695], [3.874, 6.716, 17.11], [5.722, 9.512, 20.749], [2.218, 6.792, 20.929], [5.722, 3.008, 22.334], [2.221, 1.54, 20.945], [5.969, 10.269, 16.784], [5.718, 6.786, 20.937], [7.446, 8.131, 18.144], [2.215, 9.515, 20.743], [9.22, 4.264, 20.744], [2.221, 3.011, 22.329], [5.721, 1.536, 20.952], [3.853, 1.549, 16.766], [7.222, 5.315, 14.984], [9.218, 1.54, 20.947], [7.469, 0.423, 21.24], [0.514, 5.157, 19.025], [8.529, 0.286, 14.392], [4.191, 8.165, 18.444], [2.217, 8.256, 22.323], [2.097, 7.853, 17.017], [5.77, 4.325, 18.6], [0.467, 5.674, 21.222], [7.472, 4.298, 22.702], [9.212, 9.515, 20.747], [8.935, 4.107, 18.664], [0.482, 6.524, 17.388], [0.468, 7.104, 22.749], [5.556, 9.357, 15.035], [2.046, 8.144, 14.782], [7.138, 1.709, 16.989], [4.606, 7.836, 15.527], [2.114, 6.617, 13.913], [9.519, 2.374, 13.195], [5.51, 2.512, 16.173], [0.414, 3.513, 12.47], [9.574, 10.171, 16.986], [9.639, 7.446, 16.139], [0.472, 1.218, 17.368], [9.891, 2.394, 18.265], [3.577, 4.18, 10.215], [4.604, 3.942, 13.954], [5.146, 1.87, 8.789], [2.046, 0.352, 14.73]]}, "structure_after_r2SCAN": {"cell_angstrom": [10.5, 10.5, 28.0], "elements": "O O Si O Si O O O O O Si Si O O O O O O O Si O O Si O O O O O Si O O O O Si O Si O Si O O Si O O O Si O O O Si O Si Si Si Si Si O O O O O O O O O Si Si Si Si O Si O Si O O O Hf O O O O O O O Hf Hf O O O O O Hf Hf O O O O O O Hf Hf O O Hf O Hf O O Hf Hf O Hf Hf O O Hf O Hf O O Hf O O O O O O Hf O Hf O O Hf O O O Hf O Hf Hf O O Hf Hf O Ta Li Li O O O O Li O O Ta O Li O Li Li", "tags": "1110110010000111110001001100101010111010100110110100000000110000011111112122121211122221112122111121111112211221122212222121222211221112112221121111111111111111", "positions_angstrom": [[2.093, 3.836, 13.214], [10.207, 4.625, 9.539], [1.308, 0.693, 9.325], [2.556, 7.418, 8.702], [9.189, 1.579, 14.592], [6.805, 2.405, 13.089], [2.048, 0.667, 7.875], [3.734, 3.728, 5.941], [1.28, 9.643, 9.792], [0.396, 8.59, 7.657], [4.088, 7.032, 8.351], [5.14, 9.681, 6.822], [4.251, 5.845, 7.264], [8.183, 2.45, 15.483], [4.337, -0.047, 10.992], [8.362, 4.193, 12.023], [0.349, 7.274, 9.97], [0.687, 5.465, 11.905], [7.866, 5.01, 7.552], [4.957, 4.532, 6.626], [5.914, 10.472, 8.024], [8.29, 10.451, 9.113], [1.022, 4.642, 8.515], [4.654, 8.32, 7.561], [4.529, 2.46, 10.12], [6.38, 9.047, 10.246], [7.579, 8.41, 7.853], [7.849, 2.363, 8.291], [8.13, 2.615, 12.25], [9.134, 9.117, 5.78], [0.145, 1.447, 15.323], [1.551, 3.405, 7.603], [7.042, 4.391, 9.861], [1.189, 8.236, 9.005], [6.073, 9.563, 12.93], [10.298, 5.906, 10.586], [4.482, 7.966, 11.77], [7.139, 3.821, 8.371], [3.51, 5.529, 11.763], [9.204, 5.132, 5.409], [2.158, 5.437, 12.743], [6.347, 9.361, 5.747], [3.873, 10.435, 6.149], [2.232, 4.968, 9.448], [5.351, 9.32, 11.509], [7.524, 7.031, 5.666], [6.2, 5.902, 11.775], [10.356, 1.443, 9.189], [2.306, 0.413, 6.291], [2.161, 1.448, 10.451], [7.704, 5.474, 6.004], [7.001, 9.549, 8.847], [0.225, 5.644, 5.797], [2.143, 3.384, 6.061], [7.676, 8.526, 6.227], [5.615, 3.677, 7.842], [6.231, 4.824, 5.597], [2.024, 1.841, 5.558], [4.866, 6.511, 9.659], [8.263, 1.844, 10.844], [0.423, 7.21, 5.341], [0.58, 5.734, 7.39], [1.295, 9.807, 5.625], [1.266, 4.502, 5.232], [0.193, 8.676, 6.065], [4.748, 6.46, 11.289], [7.545, 5.26, 11.132], [8.749, 1.457, 9.368], [8.732, 6.326, 10.882], [3.36, 2.913, 13.779], [3.601, 1.835, 12.588], [3.708, 1.462, 11.03], [9.434, 6.315, 20.531], [3.022, 1.985, 15.048], [7.685, 9.067, 22.304], [5.937, 7.778, 21.924], [4.217, -0.288, 18.476], [2.439, 3.795, 20.341], [2.487, 4.926, 16.669], [4.188, 1.385, 22.363], [9.458, 5.003, 16.707], [4.279, 2.51, 18.369], [7.641, 7.998, 14.862], [9.441, 2.536, 21.929], [0.686, -0.049, 20.83], [5.942, 3.786, 20.344], [0.69, 1.385, 22.358], [4.329, -0.324, 15.075], [0.719, -0.37, 18.714], [7.559, 2.52, 18.186], [9.435, 7.779, 21.923], [9.318, 8.705, 18.26], [4.182, 9.069, 22.299], [7.686, 6.627, 22.351], [5.944, 5.082, 16.587], [2.233, -0.338, 16.647], [4.187, 5.059, 18.626], [0.602, 7.579, 18.436], [7.686, 5.196, 20.824], [6.447, 3.502, 14.773], [7.755, -0.453, 18.775], [0.821, 9.219, 14.21], [6.053, 9.004, 18.233], [2.16, 2.004, 17.382], [2.489, 8.829, 18.137], [4.184, 6.629, 22.35], [4.186, 3.824, 22.296], [2.604, 3.716, 18.288], [9.569, 9.008, 14.862], [0.682, 9.07, 22.295], [4.185, 5.198, 20.824], [7.889, 6.295, 16.055], [7.604, 5.002, 18.753], [7.69, 1.383, 22.365], [4.187, -0.049, 20.836], [0.688, 3.826, 22.292], [4.134, 6.235, 16.754], [5.94, 9.037, 20.346], [2.437, 6.317, 20.526], [5.941, 2.533, 21.931], [2.439, 1.065, 20.542], [6.39, 9.913, 16.469], [5.936, 6.311, 20.534], [7.587, 7.655, 17.78], [2.434, 9.041, 20.341], [9.439, 3.79, 20.341], [2.439, 2.537, 21.927], [5.94, 1.062, 20.549], [3.978, 1.154, 16.67], [7.56, 5.112, 14.564], [9.437, 1.065, 20.545], [7.688, -0.052, 20.838], [0.728, 4.797, 18.644], [8.562, 0.128, 14.276], [4.413, 7.695, 18.1], [2.435, 7.781, 21.92], [2.374, 7.437, 16.622], [5.954, 3.656, 18.16], [0.686, 5.2, 20.819], [7.691, 3.823, 22.299], [9.43, 9.04, 20.344], [9.138, 3.736, 18.261], [0.743, 6.139, 17.022], [0.687, 6.63, 22.346], [5.833, 9.084, 14.816], [2.134, 7.998, 14.671], [7.347, 1.213, 16.83], [5.037, 7.476, 15.338], [2.176, 6.386, 13.975], [9.49, 2.274, 13.124], [5.629, 2.329, 16.3], [0.248, 3.639, 12.656], [9.672, 9.929, 16.698], [9.79, 7.372, 16.157], [0.634, 0.837, 17.089], [10.234, 2.077, 18.09], [3.632, 4.11, 10.081], [4.598, 3.89, 14.08], [5.22, 1.82, 8.609], [2.241, 0.116, 14.466]]}, "run_times": ["melt and quench of 2 cells with the learned potential PET-MAD, 64 runs (160 atoms): 2,686 to 5,239 s each on 4 vCPUs (AMD EPYC, Intel Xeon).", "r²SCAN relaxation, 127 runs (160 atoms): 99 to 911 s each on 16 vCPUs (AMD EPYC, Intel Xeon).", "HSE06 single point, 3 runs (160 atoms): 622 to 738 s each on 16 vCPUs (Intel Xeon)."]}